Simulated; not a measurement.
{"formula": "Sc4InC2S", "space_group": "P-6m2", "property": "orbital make-up of the electronic states", "method": {"name": "r²SCAN, with Löwdin's projections of the states", "program": "our DFT code", "known_error": "In our tests on 61 crystals, our DFT code and VASP agreed within 0.05 eV on a centre and 1 point on a share nine times in ten, but another choice of orbitals often changes a share by 10 to 60% of itself, and typically moves a centre by 0.1 eV, or by 0.3 for an early metal's d and 0.7 for a metal's p."}, "notes": ["Our DFT code projects the states on free atoms' orbitals, made orthogonal by Löwdin's method, and our own script averages over energy, so counts and shares are approximate.", "A shell's centre is the mean energy of the middle 80% of its filled states, over all its element's atoms, and its marks are the means around their 10% and 90% points. Its count includes its share of the bonds, so a formally empty shell has one too.", "Energies are from the Fermi level, and states are counted down to −17 eV. A shell may have gaps between its marks, so its centre is a mean and needn't be a level. Weight in a distant band can pull a mark far out, and the centre too.", "Densities of states are of both spins, and are converged to about 5%, except beside narrow peaks and in dips. Those at the Fermi level are averaged over about 0.1 eV, so beside a steep edge they take in its tail.", "The rest of the states lies in shells that aren't named, such as most elements' outer s, or in no orbital, as between the atoms. Most metals' empty p shells aren't projected on, so their neighbours' counts and shares take in part of that weight.", "The d shell of Sc is wide enough to take in part of the neighbours' states, so its weight in the filled states and at the Fermi level can be too high.", "These states are calculated without spin–orbit coupling, which would split In 5p."], "structure": {"cell": {"a": 3.4, "c": 13.617}, "sites": [["Sc", "2g", 0, 0, 0.3701], ["Sc", "2h", "1/3", "2/3", 0.1908], ["In", "1a", 0, 0, 0], ["C", "2i", "2/3", "1/3", 0.2791], ["S", "1d", "1/3", "2/3", 0.5]], "relaxed_in": "r²SCAN", "starting_structure": "a calculated one from the Open Quantum Materials Database"}, "values": {"filled_shells": {"Sc 3d": {"electrons_per_atom": 1.7, "centre_eV": -2.46, "lower_mark_eV": null, "upper_mark_eV": -0.6}, "In 5s": {"electrons_per_atom": 1.3, "centre_eV": -4.79, "lower_mark_eV": -7.2, "upper_mark_eV": -1.9}, "In 5p": {"electrons_per_atom": 2.3, "centre_eV": -1.74, "lower_mark_eV": -5.7, "upper_mark_eV": -0.2}, "C 2p": {"electrons_per_atom": 3.5, "centre_eV": -1.91, "lower_mark_eV": -3.1, "upper_mark_eV": -1.1}, "S 3p": {"electrons_per_atom": 4.8, "centre_eV": -3.99, "lower_mark_eV": -5.4, "upper_mark_eV": -2.2}}, "states_at_the_fermi_level_per_eV_per_atom": 0.18, "mean_states_per_eV_per_atom_in_ranges_from_the_fermi_level": {"−1.5 to 0 eV": 0.51, "−0.3 to 0 eV": 0.4, "0 to 0.3 eV": 0.16, "0 to 1.5 eV": 0.34}, "shares_at_the_fermi_level_percent": {"Sc 3d": 51, "In 5p": 38, "In 5s": 5, "C 2p": 1, "the rest": 5}, "states_at_the_fermi_level_per_eV_per_atom_of_its_element": {"Sc 3d": 0.18, "In 5s": 0.066, "In 5p": 0.56, "C 2p": 0.01, "S 3p": 0.002}}, "ground_state": {"method": "r²SCAN", "program": "our DFT code", "energy_above_hull_meV_per_atom": 12, "magnetic_order": "none"}, "notes_on_the_results": {"notes": ["Part of Sc 3d lies far down, among the s bands, which pull its lower mark down to −7.8 eV, so that isn't given as a value.", "Within 1.5 eV of the Fermi level the density of states, per eV and atom and averaged over about 0.1 eV, is highest (1.20) at −1.30 eV. It stays above half of that from −1.93 to −1.12 eV, which reaches beyond those 1.5 eV. Within 1.5 eV of the Fermi level it is lowest (0.16) at +0.05 eV."]}, "run_times": {"this_property": ["Our DFT code, r²SCAN single point with density of states (8 atoms, 432 k-points, 2,420-point k-mesh for the density of states): 43 s on 4 vCPUs (AMD EPYC)."]}}